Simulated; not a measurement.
{"formula": "K2LiAlP2", "space_group": "Ibam", "property": "phonon spectrum", "method": {"name": "harmonic phonons by finite displacements in r²SCAN", "program": "The DFT code for the forces and phonopy 4.13 for the interpolation, with our own scripts for the force constants and sums", "known_error": "In our tests of r²SCAN on insulators without moments, the highest optical frequency at Γ, without any longitudinal shift, was typically 1.3% from the measured one (91 crystals) and the entropy at 298 K 1.2% (62), with nine in ten within about 6 and 4%, but one soft polar mode was 30% too low."}, "notes": ["The force constants are from frozen waves at 5 distinct wavevectors, on a superlattice that is at least 12 Å across.", "The LO–TO splitting is from Born charges and ε∞ found by perturbation theory with r²SCAN.", "The optical frequencies at Γ are without the shift of the longitudinal modes.", "The sums over the modes are given whether or not the crystal survives to each temperature, and leave out anharmonicity and thermal expansion.", "An instability between the calculated wavevectors could be missed, as could a weak one to a uniform strain.", "The Debye temperature is that of a Debye spectrum with the same mean frequency, and can lie far from the usual one, which rests on the sound waves.", "The dispersion's lines are in the reciprocal axes of the conventional cell, and run from Γ up to the wave that doubles the primitive cell. A point with * is interpolated, which is least sure for the lowest branches, and can make a real mode imaginary. At ζ = 0 the longitudinal modes have their shift for that direction.", "Wavevectors q are in the reciprocal axes of the conventional cell. After ≡ comes the shortest equivalent one.", "The remaining notes are on the crystal's structure and ground state.", "The gap in r²SCAN is typically 20 to 30% too narrow, by our tests."], "structure": {"cell": {"a": 6.145, "b": 14.741, "c": 6.092}, "sites": [["K", "8j", 0.2265, 0.1741, 0], ["Li", "4a", 0, 0, 0.25], ["Al", "4b", 0.5, 0, 0.25], ["P", "8j", 0.2207, 0.4114, 0]], "relaxed_in": "r²SCAN", "starting_structure": "a calculated one from the Materials Project"}, "values": {"has_imaginary_modes": false, "highest_frequency_cm-1": 436, "optical_frequencies_at_gamma_cm-1": [107, 108, 109, 111, 112, 114, 130, 132, 134, 137, 146, 155, 178, 198, 205, 206, 208, 218, 247, 255, 280, 292, 305, 316, 318, 324, 325, 325, 341, 350, 404, 408, 421], "highest_longitudinal_frequency_at_gamma_cm-1": 435, "frequencies_at_zone_boundary_cm-1": {"q = (0, 0, 1) ≡ (0, 1, 0)": [43, 45, 80, 92, 93, 100, 102, 115, 121, 123, 140, 140, 145, 152, 167, 173, 198, 199, 204, 206, 225, 245, 255, 280, 293, 305, 317, 318, 323, 326, 326, 340, 350, 409, 412, 436], "q = (1/2, 1/2, 0)": [81, 81, 90, 95, 97, 101, 111, 113, 116, 126, 126, 136, 142, 153, 153, 174, 187, 189, 209, 216, 228, 254, 259, 278, 301, 310, 316, 318, 321, 326, 336, 347, 375, 393, 411, 418], "q = (0, 1/2, 1/2)": [84, 84, 92, 92, 97, 97, 114, 114, 124, 124, 136, 136, 150, 150, 162, 162, 188, 188, 202, 202, 233, 233, 285, 285, 295, 295, 320, 320, 324, 324, 340, 340, 395, 395, 410, 410], "q = (1/2, 0, 1/2)": [97, 97, 100, 100, 107, 107, 110, 110, 117, 117, 130, 130, 159, 159, 168, 168, 173, 173, 186, 186, 245, 245, 300, 300, 309, 309, 325, 325, 325, 325, 333, 333, 382, 382, 396, 396]}, "dispersion_cm-1": {"(ζ, 0, 0)": {"ζ = 0": [0, 0, 0, 107, 109, 109, 111, 112, 114, 129, 132, 134, 137, 155, 156, 178, 198, 206, 206, 208, 218, 247, 255, 280, 292, 305, 316, 324, 325, 325, 341, 350, 380, 408, 416, 421], "ζ = 1/2*": [79, 82, 91, 93, 101, 101, 110, 110, 123, 125, 127, 129, 142, 151, 156, 174, 187, 189, 209, 216, 227, 254, 259, 277, 301, 310, 316, 318, 321, 326, 336, 347, 375, 395, 410, 417], "ζ = 1": [43, 45, 80, 92, 93, 100, 102, 115, 121, 123, 140, 140, 145, 152, 167, 173, 198, 199, 204, 206, 225, 245, 255, 280, 293, 305, 317, 318, 323, 326, 326, 340, 350, 409, 412, 436]}, "(0, ζ, 0)": {"ζ = 0": [0, 0, 0, 107, 108, 109, 111, 112, 114, 132, 134, 136, 137, 146, 178, 190, 198, 205, 206, 208, 218, 247, 255, 280, 292, 305, 316, 318, 324, 325, 326, 341, 350, 404, 408, 435], "ζ = 1/2*": [28, 29, 50, 100, 102, 104, 106, 112, 117, 132, 137, 137, 141, 149, 176, 178, 198, 202, 205, 207, 222, 246, 255, 280, 293, 305, 316, 318, 323, 325, 326, 341, 350, 406, 410, 435], "ζ = 1": [43, 45, 80, 92, 93, 100, 102, 115, 121, 123, 140, 140, 145, 152, 167, 173, 198, 199, 204, 206, 225, 245, 255, 280, 293, 305, 317, 318, 323, 326, 326, 340, 350, 409, 412, 436]}, "(0, 0, ζ)": {"ζ = 0": [0, 0, 0, 107, 108, 109, 111, 112, 114, 129, 134, 137, 143, 146, 155, 178, 198, 205, 206, 208, 218, 247, 255, 280, 292, 305, 316, 318, 324, 325, 341, 350, 404, 408, 413, 421], "ζ = 1/2*": [81, 84, 89, 94, 99, 102, 112, 114, 118, 133, 133, 135, 142, 155, 161, 163, 187, 189, 202, 202, 233, 234, 284, 286, 295, 296, 319, 321, 323, 324, 340, 340, 396, 399, 407, 409], "ζ = 1": [43, 45, 80, 92, 93, 100, 102, 115, 121, 123, 140, 140, 145, 152, 167, 173, 198, 199, 204, 206, 225, 245, 255, 280, 293, 305, 317, 318, 323, 326, 326, 340, 350, 409, 412, 436]}}, "density_of_states": {"bin_width_cm-1": 25, "percent_of_modes": [0, 1, 2, 8, 15, 10, 9, 6, 4, 5, 2, 5, 11, 10, 1, 4, 6, 0]}, "mean_frequency_cm-1": 219, "mean_frequency_by_element_cm-1": {"K": 119, "Li": 316, "Al": 291, "P": 233}, "debye_temperature_of_the_mean_frequency_K": 420, "widest_gap_cm-1": 0, "zero_point_energy_meV_per_atom": 40.7, "vibrational_free_energy_meV_per_atom": {"50 K": 40, "100 K": 38, "200 K": 23, "298 K": -2, "600 K": -118, "1000 K": -332}, "vibrational_entropy_J_per_K_mol_atoms": {"50 K": 2.2, "100 K": 8.3, "200 K": 19.8, "298 K": 28.3, "600 K": 44.7, "1000 K": 57.2}, "isochoric_heat_capacity_J_per_K_mol_atoms": {"50 K": 5.2, "100 K": 12.7, "200 K": 19.9, "298 K": 22.4, "600 K": 24.3, "1000 K": 24.7}, "isochoric_specific_heat_at_298_K_J_per_g_K": 0.772, "mean_on_site_force_constant_N_per_m": {"K": 36, "Li": 42, "Al": 152, "P": 114}, "rms_displacement_along_one_axis_at_298_K_Å": {"K": 0.131, "Li": 0.13, "Al": 0.094, "P": 0.099}, "rms_displacement_along_one_axis_at_0_K_Å": {"K": 0.063, "Li": 0.091, "Al": 0.052, "P": 0.054}, "rms_displacement_by_axis_at_298_K_Å": {"K": {"a": 0.129, "b": 0.133, "c": 0.132}, "Li": {"a": 0.127, "b": 0.134, "c": 0.13}, "Al": {"a": 0.093, "b": 0.102, "c": 0.087}, "P": {"a": 0.096, "b": 0.109, "c": 0.091}}}, "ground_state": {"method": "r²SCAN", "program": "dft", "energy_above_hull_meV_per_atom": 0, "magnetic_order": "none"}, "notes_on_the_results": {"notes": ["The zone's boundary is listed only where a wave doubles the cell. The softest mode there has 42% of its kinetic energy on P, 34% on K and 19% on Al, and moves the atoms mostly along c.", "The spectrum has no gap wider than 6 cm⁻¹."]}, "run_times": {"this_property": ["r²SCAN single point (12 atoms, 128 k-points): 16 s on 4 vCPUs (AMD EPYC).", "r²SCAN single point, 47 runs: from 9 s (12 atoms, 128 k-points) to 26 s (24 atoms, 64 k-points) on 16 vCPUs (AMD EPYC), summing to 13 min.", "r²SCAN DFPT permittivity and Born charges with their ground state (12 atoms, 64 k-points, further k-points of its own for the field's response): 10 s on 16 vCPUs (AMD EPYC).", "phonopy, phonon spectrum and thermal properties from given force constants (12 atoms): 10 s on 4 vCPUs (Intel Xeon).", "phonopy, phonon density of states from given force constants (12 atoms): 5 s on 4 vCPUs (Intel Xeon).", "phonopy, phonon dispersion from given force constants (12 atoms): 1 s on 4 vCPUs (Intel Xeon).", "Together these used 3.6 vCPU-hours."]}}